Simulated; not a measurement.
{"formula": "Rb2InNpO6", "space_group": "Fm-3m", "property": "Mössbauer parameters", "of": {"nucleus": "237Np"}, "method": {"name": "r²SCAN", "program": "dft", "known_error": "In our tests its isomer shifts missed 6 measured ones by 6 mm/s on average, of a range of 92."}, "notes": ["The parameters are for atoms at rest. They are calculated with harder PAW data than usual. Velocities are for the γ ray of 59.54 keV.", "The isomer shift is against NpAl₂, from the density at the nucleus by a straight line that is fitted to the measured shifts of 6 sites. So few sites, of which only one is in a metal, make the known error itself unsure. The one of Np(VI) was missed by 16 mm/s when it was left out of the fit.", "The values leave out spin–orbit coupling.", "The remaining notes are on the crystal's structure and ground state.", "Where empty 5f levels set the gap, that in r²SCAN can be far narrower than a hybrid functional's, and we haven't tested it against measurement.", "With spin–orbit coupling a gap in r²SCAN is usually too narrow, so it needn't be nearer the real one than the gap without."], "values": {"sites": {"Np": {"isomer_shift_mm_per_s": -79, "quadrupole_coupling_mm_per_s": 0}}}, "structure": {"cell": {"a": 8.436}, "sites": [["Rb", "8c", 0.25, 0.25, 0.25], ["In", "4a", 0, 0, 0], ["Np", "4b", 0.5, 0.5, 0.5], ["O", "24e", 0.2602, 0, 0]], "relaxed_in": "r²SCAN", "starting_structure": "a calculated one from the Alexandria database"}, "ground_state": {"method": "r²SCAN", "program": "dft", "energy_above_hull_meV_per_atom": 62, "magnetic_order": "none"}, "run_times": {"this_property": ["r²SCAN single point with electric field gradients (10 atoms, 7×7×7 k-mesh, 800 eV cutoff): 20 s on 4 vCPUs (Intel Xeon)."]}}